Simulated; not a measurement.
{"material": "Ba₀.₅Sr₀.₅ZrO₃/Ba₀.₅Ca₀.₅HfO₃ on Ba₀.₅Ca₀.₅HfO₃(001)", "family": "junctions of perovskite oxides", "design": {"substrate": "Ba0.5Ca0.5HfO3", "face": "001", "first": "Ba0.5Sr0.5ZrO3", "second": "Ba0.5Ca0.5HfO3"}, "junction": "Ba₀.₅Sr₀.₅ZrO₃/Ba₀.₅Ca₀.₅HfO₃ on Ba₀.₅Ca₀.₅HfO₃(001)", "structure": "perovskite", "substrate": "Ba₀.₅Ca₀.₅HfO₃", "face": "(001)", "method": {"program": "dft", "version": "0.2.0 for most permittivities and relaxations of superlattices", "settings": "PAW at 520 eV. Each layer is relaxed in r²SCAN as a strained bulk crystal. Its band edges are those of a dielectric-dependent hybrid, which is PBE0 with its share of exact exchange set once to the inverse of the layer's electronic permittivity in r²SCAN. r²SCAN adds the shifts from a finer k-mesh and from spin–orbit coupling. The potentials at the atoms of an r²SCAN superlattice line up the two layers, whose middles are held while the interfaces relax, and the barriers are the mean of its two interfaces'."}, "check_against_measurements": {"summary": "The barrier for holes was compared with five measured junctions (Schafranek et al., 2011; Treske et al., 2015; Baniecki et al., 2017; Kim et al., 2019; Hoffmann et al., 2026), which are too few for a verdict. Two of the five are photoemission values that their authors think 0.3 and 0.4 eV too small, and two more junctions were left out since laboratories disagree. Its mean error was 0.58 eV in a value, more than the measured values' mean size of 0.34 eV, and 0.43 eV in a change between two junctions, which beats predicting no change (0.73 eV) only through one of the five. Two barriers calculated as 1.1 eV were measured as 0.16 and 0.30 eV, and one calculated as −0.54 eV as 0.15 eV. HSE06, which hadn't been chosen beforehand, did better on the same five, with 0.37 eV in a value and 0.16 eV in a change. The barrier for electrons did worse than predicting no change, with a mean error of 1.2 eV on six junctions, whose values were derived from valence offsets and gaps, or from tunnelling fits that their authors call underestimates (Kim et al., 2017 and 2019; Cho et al., 2021). Alloys and the gaps are unchecked.", "properties": {"barrier for holes": {"bar": "missed, with too few cases, an error in a change of 0.43 eV, against a bar of 0.35 and 0.73 for predicting no change, and an error in a value of 0.58 eV, against a bar of 0.17", "least_change_taken_as_resolved": "0.75 eV"}}, "failed": {"barrier for electrons": "an error in a change of 0.83 eV, against a bar of 0.13 and 0.27 for predicting no change"}}, "warnings": "An alloy is one small ordered cell, the interfaces are undoped, and the atoms don't vibrate. Whether a layer could be grown, or would relax its strain, separate or take another structure, is untested. Each bulk layer keeps a centre of inversion, so a ferroelectric is calculated unpolarised. The superlattice's free planes can polarise. In five junctions with a titanate, barring their moves in the plane changed the r²SCAN line-up by up to 0.05 eV. Relaxed in the DFT code's r²SCAN, eleven alloys' lattice constants lay from 0.1% below to 0.8% above the interpolated ones, so an alloy's strains can be out by that much. Two B cations in equal amounts are in rock-salt order, whose gap may be far from a random alloy's. The layers share an AO plane at one interface and a BO₂ plane at the other, and the barriers are the mean of the two. Those planes leave no charge even where the cations' valences differ, so any electron gas is left out.", "definitions": "The barrier for electrons is the second layer's conduction edge less the first's, and that for holes is the first's valence edge less the second's. Of the four methods, the last is the result, and the only one that the check against measurements speaks of. The substrate only sets the lattice in the plane. Strain is positive under tension, against a lattice that in an alloy is interpolated linearly between calculated ones.", "barriers_from_the_first_layer_into_the_second_eV": {"r²SCAN": {"electrons": 0.417, "holes": -0.007}, "HSE06": {"electrons": 0.462, "holes": 0.014}, "dielectric-dependent hybrid": {"electrons": 0.493, "holes": 0.051}, "that hybrid with spin–orbit coupling": {"electrons": 0.485, "holes": 0.012}}, "calculated_alignment": "between straddling and staggered, as one barrier is under 0.1 eV", "layers": [{"material": "Ba₀.₅Sr₀.₅ZrO₃", "is_an_ordered_model_of_an_alloy": true, "strains_along_the_cell_vectors_in_the_plane_percent": [-1.8, -1.8], "principal_strains_in_the_plane_percent": [-1.8, -1.8], "strain_along_the_growth_percent": 1.87, "mean_bonds_A": {"Zr–O": 2.091}, "mean_B_O_B_angles_degrees": {"in the plane": 158.5, "across the plane": 179.9}, "electronic_permittivity_r2scan": 4.38, "share_of_exact_exchange": 0.228, "orbitals_of_the_edges_r2scan": {"valence": {"O 2p": 0.993}, "conduction": {"O 2p": 0.024, "Zr 4d": 0.975}}, "gap_eV": {"r²SCAN": 4.049, "HSE06": 5.023, "dielectric-dependent hybrid": 5.579, "that hybrid with spin–orbit coupling": 5.555}, "structure_before_relaxing_A": {"symbols": ["O", "O", "O", "O", "O", "O", "O", "O", "O", "O", "O", "O", "Zr", "Zr", "Zr", "Zr", "Ba", "Sr", "Ba", "Sr"], "cell": [[5.774, 0.0, 0.0], [0.0, 5.774, 0.0], [0.0, 0.0, 8.406255]], "positions": [[1.29915, 1.58785, -0.210171], [4.18615, 1.29915, 0.210171], [1.58785, 4.47485, -0.210171], [4.47485, 4.18615, 0.210171], [0.28868, 0.0, 2.101564], [2.59832, 2.887, 2.101564], [1.58785, 1.29915, 4.413299], [4.47485, 1.58785, 3.992957], [1.29915, 4.18615, 4.413299], [4.18615, 4.47485, 3.992957], [-0.28868, 0.0, 6.304692], [3.17568, 2.887, 6.304692], [0.0, 0.0, 0.0], [2.887, 2.887, 0.0], [0.0, 0.0, 4.203128], [2.887, 2.887, 4.203128], [2.887, 0.0, 2.101564], [0.0, 2.887, 2.101564], [2.887, 0.0, 6.304692], [0.0, 2.887, 6.304692]]}, "structure_after_relaxing_A": {"symbols": ["O", "O", "O", "O", "O", "O", "O", "O", "O", "O", "O", "O", "Zr", "Zr", "Zr", "Zr", "Ba", "Sr", "Ba", "Sr"], "cell": [[5.774, 0.0, 0.0], [0.0, 5.774, 0.0], [0.0, -0.000242, 8.47054]], "positions": [[1.150274, 1.736474, 8.469328], [4.076377, 1.189393, 0.000766], [1.697623, 4.584365, 8.469774], [4.623726, 4.037284, 0.001212], [0.001189, -6.1e-05, 2.117635], [2.884899, 2.886939, 2.117635], [1.697623, 1.189272, 4.236036], [4.623726, 1.736595, 4.234058], [1.150274, 4.037163, 4.236482], [4.076377, 4.584486, 4.234504], [5.772811, -0.000182, 6.352905], [2.889101, 2.886818, 6.352905], [0.0, -0.0, 0.0], [2.887, 2.887, 0.0], [0.0, -0.000121, 4.23527], [2.887, 2.886879, 4.23527], [2.887285, -6.1e-05, 2.117635], [0.000851, 2.886939, 2.117635], [2.886715, -0.000182, 6.352905], [-0.000851, 2.886818, 6.352905]]}}, {"material": "Ba₀.₅Ca₀.₅HfO₃", "is_an_ordered_model_of_an_alloy": true, "strains_along_the_cell_vectors_in_the_plane_percent": [0.0, 0.0], "principal_strains_in_the_plane_percent": [-0.0, -0.0], "strain_along_the_growth_percent": 0.75, "mean_bonds_A": {"Hf–O": 2.088}, "mean_B_O_B_angles_degrees": {"in the plane": 158.1, "across the plane": 157.0}, "electronic_permittivity_r2scan": 4.23, "share_of_exact_exchange": 0.237, "orbitals_of_the_edges_r2scan": {"valence": {"O 2p": 0.974, "Hf 4f": 0.007, "Ba 5p": 0.014}, "conduction": {"O 2p": 0.031, "Hf 5d": 0.968}}, "gap_eV": {"r²SCAN": 4.459, "HSE06": 5.499, "dielectric-dependent hybrid": 6.123, "that hybrid with spin–orbit coupling": 6.051}, "structure_before_relaxing_A": {"symbols": ["O", "O", "O", "O", "O", "O", "O", "O", "O", "O", "O", "O", "Hf", "Hf", "Hf", "Hf", "Ba", "Ca", "Ba", "Ca"], "cell": [[5.774, 0.0, 0.0], [0.0, 5.774, 0.0], [0.0, 0.0, 8.166]], "positions": [[1.29915, 1.58785, -0.204142], [4.18615, 1.29915, 0.204142], [1.58785, 4.47485, -0.204142], [4.47485, 4.18615, 0.204142], [0.288712, 0.0, 2.0415], [2.598288, 2.887, 2.0415], [1.29915, 1.58785, 4.287142], [4.18615, 1.29915, 3.878858], [1.58785, 4.47485, 4.287142], [4.47485, 4.18615, 3.878858], [-0.288712, 0.0, 6.1245], [3.175712, 2.887, 6.1245], [0.0, 0.0, 0.0], [2.887, 2.887, 0.0], [0.0, 0.0, 4.083], [2.887, 2.887, 4.083], [2.887, 0.0, 2.0415], [0.0, 2.887, 2.0415], [2.887, 0.0, 6.1245], [0.0, 2.887, 6.1245]]}, "structure_after_relaxing_A": {"symbols": ["O", "O", "O", "O", "O", "O", "O", "O", "O", "O", "O", "O", "Hf", "Hf", "Hf", "Hf", "Ba", "Ca", "Ba", "Ca"], "cell": [[5.774, 0.0, 0.0], [0.0, 5.774, 0.0], [0.0, 0.0, 8.227497]], "positions": [[1.201723, 1.685291, 7.836983], [4.137501, 1.250491, 0.001253], [1.636499, 4.523509, 8.226244], [4.572277, 4.088709, 0.390513], [0.187644, 0.374067, 2.056874], [2.511681, 2.701006, 2.056874], [1.201723, 1.685291, 4.504261], [4.137501, 1.250491, 4.112495], [1.636499, 4.523509, 4.115001], [4.572277, 4.088709, 3.723235], [5.586356, -0.374067, 6.170622], [3.262319, 3.072994, 6.170622], [0.0, 0.0, -0.0], [2.887, 2.887, -0.0], [0.0, 0.0, 4.113748], [2.887, 2.887, 4.113748], [2.944923, -0.058482, 2.056874], [0.084972, 2.801061, 2.056874], [2.829077, 0.058482, 6.170622], [-0.084972, 2.972939, 6.170622]]}}], "superlattice": {"thicknesses_A": {"Ba₀.₅Ca₀.₅HfO₃": 22.6, "Ba₀.₅Sr₀.₅ZrO₃": 27.5}, "atoms_held": [1, 3, 6, 8, 11, 14, 17, 20, 23, 26, 29, 31, 34, 36, 39, 42, 45, 48, 51, 53, 56, 59, 63, 66, 70, 73, 76, 79, 82, 85, 89, 92, 95, 98, 102, 105, 108, 111, 115, 118], "structure_before_relaxing_A": {"symbols": ["O", "O", "O", "O", "O", "O", "O", "O", "O", "O", "O", "O", "O", "O", "O", "O", "O", "O", "O", "O", "O", "O", "O", "O", "O", "O", "O", "O", "O", "O", "O", "O", "O", "Hf", "Hf", "Hf", "Hf", "Hf", "Hf", "Hf", "Hf", "Hf", "Hf", "Hf", "Ba", "Ba", "Ba", "Ca", "Ca", "Ca", "Ba", "Ba", "Ca", "Ca", "Ca", "O", "O", "O", "O", "O", "O", "O", "O", "O", "O", "O", "O", "O", "O", "O", "O", "O", "O", "O", "O", "O", "O", "O", "O", "O", "O", "O", "O", "O", "O", "O", "O", "O", "O", "O", "O", "O", "O", "O", "Zr", "Zr", "Zr", "Zr", "Zr", "Zr", "Zr", "Zr", "Zr", "Zr", "Zr", "Zr", "Zr", "Ba", "Ba", "Ba", "Sr", "Sr", "Sr", "Ba", "Ba", "Ba", "Ba", "Sr", "Sr", "Sr"], "cell": [[5.774, 0.0, 0.0], [0.0, 5.774, 0.0], [0.0, -0.000786, 50.154872]], "positions": [[1.201723, 1.684504, 49.764358], [1.201723, 1.685291, 7.836983], [1.201723, 1.685291, 16.06448], [4.137501, 1.250491, 8.22875], [4.137501, 1.250491, 16.456247], [1.636499, 4.522722, 50.153619], [1.636499, 4.523509, 8.226244], [1.636499, 4.523509, 16.453741], [4.572277, 4.088709, 8.61801], [4.572277, 4.088709, 16.845507], [0.187644, 0.374067, 2.056874], [0.187644, 0.374067, 10.284371], [0.187644, 0.374067, 18.511868], [2.511681, 2.701006, 2.056874], [2.511681, 2.701006, 10.284371], [2.511681, 2.701006, 18.511868], [1.201723, 1.685291, 4.504261], [1.201723, 1.685291, 12.731758], [1.201723, 1.685291, 20.959255], [4.137501, 1.250491, 4.112495], [4.137501, 1.250491, 12.339992], [4.137501, 1.250491, 20.567489], [1.636499, 4.523509, 4.115001], [1.636499, 4.523509, 12.342498], [1.636499, 4.523509, 20.569995], [4.572277, 4.088709, 3.723235], [4.572277, 4.088709, 11.950732], [4.572277, 4.088709, 20.178229], [5.586356, 5.399933, 6.170622], [5.586356, 5.399933, 14.398119], [3.262319, 3.072994, 6.170622], [3.262319, 3.072994, 14.398119], [3.262319, 3.072994, 22.625616], [0.0, 0.0, 0.0], [0.0, 0.0, 8.227497], [0.0, 0.0, 16.454994], [2.887, 2.887, 8.227497], [2.887, 2.887, 16.454994], [0.0, 0.0, 4.113748], [0.0, 0.0, 12.341245], [0.0, 0.0, 20.568742], [2.887, 2.887, 4.113748], [2.887, 2.887, 12.341245], [2.887, 2.887, 20.568742], [2.944923, 5.715518, 2.056874], [2.944923, 5.715518, 10.284371], [2.944923, 5.715518, 18.511868], [0.084972, 2.801061, 2.056874], [0.084972, 2.801061, 10.284371], [0.084972, 2.801061, 18.511868], [2.829077, 0.058482, 6.170622], [2.829077, 0.058482, 14.398119], [5.689028, 2.972939, 6.170622], [5.689028, 2.972939, 14.398119], [5.689028, 2.972939, 22.625616], [1.150274, 1.736656, 24.74204], [1.150274, 1.736414, 33.21258], [1.150274, 1.736172, 41.68312], [4.076377, 1.189333, 24.744018], [4.076377, 1.189091, 33.214558], [4.076377, 1.188849, 41.685098], [4.076377, 1.189393, 0.000766], [1.697623, 4.584547, 24.742486], [1.697623, 4.584305, 33.213026], [1.697623, 4.584063, 41.683566], [4.623726, 4.037224, 24.744464], [4.623726, 4.036982, 33.215004], [4.623726, 4.03674, 41.685544], [4.623726, 4.037284, 0.001212], [0.001189, -0.000121, 26.860887], [0.001189, -0.000363, 35.331427], [0.001189, -0.000605, 43.801967], [2.884899, 2.886879, 26.860887], [2.884899, 2.886637, 35.331427], [2.884899, 2.886395, 43.801967], [1.697623, 1.189212, 28.979288], [1.697623, 1.18897, 37.449828], [1.697623, 1.188728, 45.920368], [4.623726, 1.736535, 28.97731], [4.623726, 1.736293, 37.44785], [4.623726, 1.736051, 45.91839], [1.150274, 4.037103, 28.979734], [1.150274, 4.036861, 37.450274], [1.150274, 4.036619, 45.920814], [4.076377, 4.584426, 28.977756], [4.076377, 4.584184, 37.448296], [4.076377, 4.583942, 45.918836], [5.772811, -0.0, 22.625617], [5.772811, -0.000242, 31.096157], [5.772811, -0.000484, 39.566697], [5.772811, -0.000726, 48.037237], [2.889101, 2.886758, 31.096157], [2.889101, 2.886516, 39.566697], [2.889101, 2.886274, 48.037237], [0.0, -6e-05, 24.743252], [0.0, -0.000302, 33.213792], [0.0, -0.000544, 41.684332], [2.887, 2.88694, 24.743252], [2.887, 2.886698, 33.213792], [2.887, 2.886456, 41.684332], [2.887, 2.887, 0.0], [0.0, -0.000181, 28.978522], [0.0, -0.000423, 37.449062], [0.0, -0.000665, 45.919602], [2.887, 2.886819, 28.978522], [2.887, 2.886577, 37.449062], [2.887, 2.886335, 45.919602], [2.887285, -0.000121, 26.860887], [2.887285, -0.000363, 35.331427], [2.887285, -0.000605, 43.801967], [0.000851, 2.886879, 26.860887], [0.000851, 2.886637, 35.331427], [0.000851, 2.886395, 43.801967], [2.886715, -0.0, 22.625617], [2.886715, -0.000242, 31.096157], [2.886715, -0.000484, 39.566697], [2.886715, -0.000726, 48.037237], [5.773149, 2.886758, 31.096157], [5.773149, 2.886516, 39.566697], [5.773149, 2.886274, 48.037237]]}, "structure_after_relaxing_A": {"symbols": ["O", "O", "O", "O", "O", "O", "O", "O", "O", "O", "O", "O", "O", "O", "O", "O", "O", "O", "O", "O", "O", "O", "O", "O", "O", "O", "O", "O", "O", "O", "O", "O", "O", "Hf", "Hf", "Hf", "Hf", "Hf", "Hf", "Hf", "Hf", "Hf", "Hf", "Hf", "Ba", "Ba", "Ba", "Ca", "Ca", "Ca", "Ba", "Ba", "Ca", "Ca", "Ca", "O", "O", "O", "O", "O", "O", "O", "O", "O", "O", "O", "O", "O", "O", "O", "O", "O", "O", "O", "O", "O", "O", "O", "O", "O", "O", "O", "O", "O", "O", "O", "O", "O", "O", "O", "O", "O", "O", "O", "Zr", "Zr", "Zr", "Zr", "Zr", "Zr", "Zr", "Zr", "Zr", "Zr", "Zr", "Zr", "Zr", "Ba", "Ba", "Ba", "Sr", "Sr", "Sr", "Ba", "Ba", "Ba", "Ba", "Sr", "Sr", "Sr"], "cell": [[5.774, 0.0, 0.0], [0.0, 5.774, 0.0], [0.0, -0.000786, 50.154872]], "positions": [[1.201625, 1.673445, 49.877657], [1.201723, 1.685291, 7.836983], [1.201207, 1.686516, 16.067718], [4.137501, 1.250491, 8.22875], [4.135782, 1.251779, 16.459394], [1.663533, 4.542759, 50.100623], [1.636499, 4.523509, 8.226244], [1.637245, 4.527231, 16.456654], [4.572277, 4.088709, 8.61801], [4.571521, 4.090079, 16.852602], [0.169382, 0.346744, 2.049908], [0.187644, 0.374067, 10.284371], [0.181723, 0.37732, 18.520494], [2.530598, 2.716934, 2.06014], [2.511681, 2.701006, 10.284371], [2.510155, 2.708078, 18.520868], [1.19956, 1.685821, 4.48719], [1.201723, 1.685291, 12.731758], [1.185597, 1.705586, 20.971501], [4.133634, 1.23526, 4.107693], [4.137501, 1.250491, 12.339992], [4.124433, 1.251844, 20.584057], [1.651135, 4.527132, 4.11163], [1.636499, 4.523509, 12.342498], [1.643529, 4.544912, 20.583564], [4.587625, 4.072182, 3.721805], [4.572277, 4.088709, 11.950732], [4.574206, 4.091411, 20.206875], [5.589663, 5.397607, 6.168535], [5.586356, 5.399933, 14.398119], [3.26523, 3.069369, 6.170136], [3.262319, 3.072994, 14.398119], [3.239717, 3.058945, 22.643248], [0.020175, -0.00397, -0.01751], [0.0, 0.0, 8.227497], [-0.001223, 0.001544, 16.459713], [2.887, 2.887, 8.227497], [2.884912, 2.888417, 16.459461], [0.002832, -0.010122, 4.109851], [0.0, -0.0, 12.341245], [-0.004746, 0.009588, 20.582151], [2.897102, 2.884181, 4.114188], [2.887, 2.887, 12.341245], [2.873338, 2.8917, 20.582994], [2.953804, 5.706278, 2.037329], [2.944923, 5.715518, 10.284371], [2.944419, 5.716191, 18.521331], [0.113368, 2.774237, 2.04787], [0.084972, 2.801061, 10.284371], [0.077505, 2.802919, 18.527274], [2.829158, 0.058486, 6.169316], [2.829077, 0.058482, 14.398119], [5.691969, 2.970644, 6.166601], [5.689028, 2.972939, 14.398119], [5.65377, 2.99978, 22.649623], [1.151228, 1.739762, 24.396286], [1.150274, 1.736414, 33.21258], [1.141295, 1.744928, 41.653067], [4.084477, 1.213857, 24.769397], [4.076377, 1.189091, 33.214558], [4.072581, 1.192729, 41.685042], [4.126525, 1.213473, -0.051677], [1.67932, 4.583176, 24.771633], [1.697623, 4.584305, 33.213026], [1.693431, 4.58772, 41.683298], [4.594077, 4.070385, 24.985967], [4.623726, 4.036982, 33.215004], [4.613919, 4.046436, 41.717382], [4.611995, 4.061651, 0.308556], [0.098069, 0.173935, 26.848774], [0.001189, -0.000363, 35.331427], [0.040361, 0.050501, 43.803877], [2.717199, 2.79077, 26.847729], [2.884899, 2.886637, 35.331427], [2.833866, 2.847362, 43.801318], [1.703839, 1.183502, 29.062209], [1.697623, 1.18897, 37.449828], [1.664401, 1.221569, 46.01913], [4.611377, 1.728929, 28.97501], [4.623726, 1.736293, 37.44785], [4.610698, 1.721513, 45.914125], [1.158247, 4.049654, 28.974353], [1.150274, 4.036861, 37.450274], [1.164324, 4.050056, 45.91667], [4.106898, 4.554257, 28.887679], [4.076377, 4.584184, 37.448296], [4.077381, 4.583519, 45.81102], [5.607579, -0.350942, 22.643323], [5.747614, -0.020845, 31.090993], [5.772811, -0.000484, 39.566697], [5.667391, -0.175385, 48.042203], [2.908351, 2.912945, 31.090848], [2.889101, 2.886516, 39.566697], [3.062657, 2.991267, 48.030448], [-0.020251, 0.003445, 24.731239], [0.0, -0.000302, 33.213792], [-0.001207, 0.006158, 41.686496], [2.882283, 2.908439, 24.731152], [2.887, 2.886698, 33.213792], [2.880244, 2.887586, 41.685002], [2.890883, 2.866646, -0.017352], [0.010893, 0.010082, 28.969369], [0.0, -0.000423, 37.449062], [-0.010327, -0.008454, 45.923426], [2.876885, 2.876267, 28.969772], [2.887, 2.886577, 37.449062], [2.894488, 2.896259, 45.918366], [2.897115, -0.010084, 26.861042], [2.887285, -0.000363, 35.331427], [2.873697, 0.012475, 43.799561], [0.024541, 2.858726, 26.874331], [0.000851, 2.886637, 35.331427], [0.008557, 2.878212, 43.803898], [2.816517, 0.069657, 22.661287], [2.901505, -0.014288, 31.094262], [2.886715, -0.000484, 39.566697], [2.879983, 0.006853, 48.026565], [5.770017, 2.89085, 31.091738], [5.773149, 2.886516, 39.566697], [5.747739, 2.913747, 48.015558]]}}, "run_times": ["r²SCAN relaxation of a strained layer in the DFT code, 4 runs (20 atoms): 48 to 81 s each on 16 vCPUs (AMD EPYC, Intel Xeon).", "r²SCAN bands and permittivity of a strained layer in the DFT code, 2 runs (20 atoms): 64 to 170 s each on 16 vCPUs (AMD EPYC).", "r²SCAN, HSE06, dielectric-dependent hybrid and spin–orbit levels of a strained layer in the DFT code, 2 runs (20 atoms): 370 to 476 s each on 16 vCPUs (AMD EPYC, Intel Xeon).", "r²SCAN relaxation of the superlattice (120 atoms): 376 s on 16 vCPUs (Intel Xeon)."]}